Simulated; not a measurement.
{"formula": "Au10Ga2Bi", "space_group": "P-1", "property": "Mössbauer parameters", "of": {"nucleus": "197Au"}, "method": {"name": "r²SCAN", "program": "dft", "known_error": "Those of linear gold(I) were 11 to 38% too small, and those of square-planar gold(III) up to 1.9 mm/s off, most of all where the measured one is near zero."}, "notes": ["Spin–orbit coupling is left out, which can move the gradients at and beside Au and Bi. In our tests it moved some heavy elements' by next to nothing, and Bi's in Bi₂Se₃ by over half.", "Where the asymmetry is near 1, the signs and Vzz's axis say little."], "values": {"sites": {"Au1": {"isomer_shift_mm_per_s": null, "quadrupole_splitting_mm_per_s": -1.69, "Vzz_1e21_V_per_m2": -14.8, "asymmetry": 0.68, "Vzz_axis": "at 28° to its shortest bond (to Au)"}, "Au2": {"isomer_shift_mm_per_s": null, "quadrupole_splitting_mm_per_s": 1.41, "Vzz_1e21_V_per_m2": 12.5, "asymmetry": 0.62, "Vzz_axis": "at 73° to its shortest bond (to Au)"}, "Au3": {"isomer_shift_mm_per_s": null, "quadrupole_splitting_mm_per_s": -1.38, "Vzz_1e21_V_per_m2": -12.5, "asymmetry": 0.48, "Vzz_axis": "at 34° to its shortest bond (to Ga)"}, "Au4": {"isomer_shift_mm_per_s": null, "quadrupole_splitting_mm_per_s": -1.63, "Vzz_1e21_V_per_m2": -13.6, "asymmetry": 0.92, "Vzz_axis": "at 38° to its shortest bond (to Ga)"}, "Au5": {"isomer_shift_mm_per_s": null, "quadrupole_splitting_mm_per_s": -0.91, "Vzz_1e21_V_per_m2": -8.33, "asymmetry": 0.4, "Vzz_axis": "at 59° to its shortest bond (to Ga)"}, "Au6": {"isomer_shift_mm_per_s": null, "quadrupole_splitting_mm_per_s": -1.99, "Vzz_1e21_V_per_m2": -17.9, "asymmetry": 0.54, "Vzz_axis": "at 24° to its shortest bond (to Ga)"}}}, "structure": {"cell": {"a": 6.196, "b": 6.782, "c": 6.779, "alpha": 79.55, "beta": 69.35, "gamma": 69.88}, "sites": [["Au", "1a", 0, 0, 0], ["Au", "1d", 0.5, 0, 0], ["Au", "2i", 0.0897, 0.1539, 0.3426], ["Au", "2i", 0.2631, 0.7172, 0.2511], ["Au", "2i", 0.3339, 0.1684, 0.6408], ["Au", "2i", 0.4279, 0.703, 0.8049], ["Ga", "1g", 0, 0.5, 0.5], ["Ga", "1h", 0.5, 0.5, 0.5], ["Bi", "1c", 0, 0.5, 0]], "relaxed_in": "r²SCAN", "starting_structure": "a calculated one from the Alexandria database"}, "ground_state": {"method": "r²SCAN", "program": "dft", "energy_above_hull_meV_per_atom": 75, "magnetic_order": "none"}, "notes_on_the_results": {"notes": ["The parameters are for atoms at rest. Velocities are for the γ ray of 77.3 keV. The splitting has the sign of eQVzz, for the ground level's tabulated quadrupole moment Q of +547 mb (Stone, IAEA, INDC(NDS)-0833, 2021). A site's number counts its element's sites in the structure's order.", "At Au1 the isomer shift comes out as −0.12 mm/s.", "At Au2 the isomer shift comes out as +0.18 mm/s.", "At Au3 the isomer shift comes out as +0.86 mm/s.", "At Au4 the isomer shift comes out as +1.48 mm/s.", "At Au5 the isomer shift comes out as +0.77 mm/s.", "At Au6 the isomer shift comes out as +1.05 mm/s.", "By Löwdin's projections in the DFT code, Au1's d orbitals hold 9.76 electrons, and dxy + dx²−y² − (dxz + dyz)/2 − dz² is +0.03, with z along the axis of Vzz; Au4's d orbitals hold 9.68 electrons, and dxy + dx²−y² − (dxz + dyz)/2 − dz² is +0.06, with z along the axis of Vzz; Au6's d orbitals hold 9.72 electrons, and dxy + dx²−y² − (dxz + dyz)/2 − dz² is +0.07, with z along the axis of Vzz. These counts move charge from anions to cations, so they compare only between sites with like neighbours, and to about 0.03 electron. A positive imbalance makes Vzz more positive, but uneven p orbitals, which aren't counted, often outweigh it.", "The isomer shift is against a source in Pt, from the density at the nucleus by a straight line that is fitted to the measured shifts of 12 sites. It misses those by nearly a fifth of their range, so the shift isn't given as a value."]}, "run_times": {"this_property": ["r²SCAN single point with electric field gradients (13 atoms, 864 k-points): 3.0 min on 16 vCPUs (Intel Xeon).", "r²SCAN single point with electric field gradients on a coarser k-mesh as a check (13 atoms, 378 k-points): 32 s on 16 vCPUs (Intel Xeon).", "r²SCAN single point (13 atoms, 378 k-points): 72 s on 16 vCPUs (Intel Xeon).", "Together these used 75 vCPU-minutes."]}}